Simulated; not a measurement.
{"formula": "GdLuCu2O2S2", "space_group": "P4mm", "property": "band gap", "method": {"name": "HSE06, without phonons or spin–orbit coupling", "program": "dft", "known_error": "In our tests on 80 compounds of Cu or Ag, HSE06 missed the measured gap by 0.35 eV on average, and was usually too narrow."}, "notes": ["Whether the gap is direct is judged in the zone of the magnetic cell, which is twice as large as the crystal's primitive cell and folds its bands.", "HSE06 with spin–orbit coupling isn't set up here for magnets.", "The remaining notes are on the crystal's structure and ground state.", "r²SCAN can choose the wrong magnetic order, or give one to a crystal that really has none."], "structure": {"cell": {"a": 3.794, "c": 8.34}, "sites": [["Gd", "1a", 0, 0, 0], ["Lu", "1b", 0.5, 0.5, 0.2748], ["Cu", "2c", 0.5, 0, 0.6366], ["O", "2c", 0.5, 0, 0.1464], ["S", "1a", 0, 0, 0.465], ["S", "1b", 0.5, 0.5, 0.8146]], "relaxed_in": "r²SCAN", "starting_structure": "a calculated one from the Open Quantum Materials Database"}, "values": {"band_gap_eV": 2.56, "gap_type": "direct", "least_direct_gap_eV": 2.56, "band_gap_with_spin_orbit_eV": null}, "ground_state": {"method": "r²SCAN", "program": "dft", "energy_above_hull_meV_per_atom": 42, "band_gap_eV": 1.8, "magnetic_order": "antiferromagnetic"}, "run_times": {"this_property": ["HSE06 single point (16 atoms, 32 k-points, spin-polarised): 59 s on 16 vCPUs (Intel Xeon)."]}}